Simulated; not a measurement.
{"formula": "SrMo2(PO4)3", "space_group": "P-1", "property": "electric field gradients and quadrupole couplings", "method": {"name": "r²SCAN+U (U = 2.7 eV on Mo)", "program": "dft", "known_error": "In our tests on 74 crystals, none a known magnet or with a U, 83 quadrupole couplings lay typically 10% from the measured ones, but small ones can be far off, and in four salts with nearly degenerate d orbitals Fe's Mössbauer splittings were mostly 1.6 to 3 times too large."}, "notes": ["The gradients are for atoms at rest. Vzz is the tensor's principal value of largest size. A coupling is the size of eQVzz/h, for the isotope's tabulated quadrupole moment Q (Stone, IAEA, INDC(NDS)-0833, 2021). A site's number counts its element's sites in the structure's order.", "The gradients are those of the magnetic state, whose order, uneven filling of the orbitals or slight distortion can give a site a gradient or an asymmetry that the structure's symmetry forbids. Where it makes a site's atoms differ, the largest is given. An NQR line leaves out the hyperfine field of that order, which would split it.", "The remaining notes are on the crystal's structure and ground state.", "The gap in r²SCAN+U may be too narrow, but a U on Mo or W can also open a gap in a crystal that is really a metal.", "r²SCAN+U can choose the wrong magnetic order, or give one to a crystal that really has none.", "With a U, an order of the d orbitals can distort a crystal far more than it really does."], "caution": "Some of these results are doubtful; see the notes after them.", "values": {"sites": {"Sr1": {"Vzz_1e21_V_per_m2": -11.6, "asymmetry": 0.13, "isotope": "87Sr", "quadrupole_coupling_size_MHz": 85.4, "highest_NQR_line_MHz": 14.2}, "Sr2": {"Vzz_1e21_V_per_m2": -12.5, "asymmetry": 0.09, "isotope": "87Sr", "quadrupole_coupling_size_MHz": 92.1, "highest_NQR_line_MHz": 15.3}, "Mo1": {"Vzz_1e21_V_per_m2": -14.1, "asymmetry": 0.37, "isotope": "95Mo", "quadrupole_coupling_size_MHz": 7.5, "highest_NQR_line_MHz": 2.19}, "Mo2": {"Vzz_1e21_V_per_m2": 0.54, "asymmetry": 0.92, "isotope": "95Mo", "quadrupole_coupling_size_MHz": 0.289, "highest_NQR_line_MHz": 0.077}, "P1": {"Vzz_1e21_V_per_m2": -2.01, "asymmetry": 0.88}, "P2": {"Vzz_1e21_V_per_m2": 1.86, "asymmetry": 0.82}, "P3": {"Vzz_1e21_V_per_m2": 1.94, "asymmetry": 0.53}, "O1": {"Vzz_1e21_V_per_m2": 9.94, "asymmetry": 0.25, "Vzz_axis": "towards a neighbouring P", "isotope": "17O", "quadrupole_coupling_size_MHz": 6.15, "highest_NQR_line_MHz": 1.82}, "O2": {"Vzz_1e21_V_per_m2": 9.9, "asymmetry": 0.46, "Vzz_axis": "towards a neighbouring P", "isotope": "17O", "quadrupole_coupling_size_MHz": 6.13, "highest_NQR_line_MHz": 1.77}, "O3": {"Vzz_1e21_V_per_m2": 9.94, "asymmetry": 0.48, "Vzz_axis": "towards a neighbouring P", "isotope": "17O", "quadrupole_coupling_size_MHz": 6.15, "highest_NQR_line_MHz": 1.77}, "O4": {"Vzz_1e21_V_per_m2": 9.79, "asymmetry": 0.24, "Vzz_axis": "towards a neighbouring P", "isotope": "17O", "quadrupole_coupling_size_MHz": 6.06, "highest_NQR_line_MHz": 1.8}, "O5": {"Vzz_1e21_V_per_m2": 10.3, "asymmetry": 0.29, "Vzz_axis": "towards a neighbouring P", "isotope": "17O", "quadrupole_coupling_size_MHz": 6.4, "highest_NQR_line_MHz": 1.89}, "O6": {"Vzz_1e21_V_per_m2": 9.42, "asymmetry": 0.35, "Vzz_axis": "towards a neighbouring P", "isotope": "17O", "quadrupole_coupling_size_MHz": 5.83, "highest_NQR_line_MHz": 1.71}, "O7": {"Vzz_1e21_V_per_m2": 9.59, "asymmetry": 0.27, "Vzz_axis": "towards a neighbouring P", "isotope": "17O", "quadrupole_coupling_size_MHz": 5.93, "highest_NQR_line_MHz": 1.75}, "O8": {"Vzz_1e21_V_per_m2": 9.37, "asymmetry": 0.14, "Vzz_axis": "towards a neighbouring P", "isotope": "17O", "quadrupole_coupling_size_MHz": 5.8, "highest_NQR_line_MHz": 1.73}, "O9": {"Vzz_1e21_V_per_m2": 10.8, "asymmetry": 0.24, "Vzz_axis": "towards a neighbouring P", "isotope": "17O", "quadrupole_coupling_size_MHz": 6.67, "highest_NQR_line_MHz": 1.98}, "O10": {"Vzz_1e21_V_per_m2": 9.26, "asymmetry": 0.44, "Vzz_axis": "towards a neighbouring P", "isotope": "17O", "quadrupole_coupling_size_MHz": 5.73, "highest_NQR_line_MHz": 1.66}, "O11": {"Vzz_1e21_V_per_m2": 9.55, "asymmetry": 0.32, "Vzz_axis": "towards a neighbouring P", "isotope": "17O", "quadrupole_coupling_size_MHz": 5.91, "highest_NQR_line_MHz": 1.74}, "O12": {"Vzz_1e21_V_per_m2": 9.52, "asymmetry": 0.33, "Vzz_axis": "towards a neighbouring P", "isotope": "17O", "quadrupole_coupling_size_MHz": 5.89, "highest_NQR_line_MHz": 1.73}}}, "structure": {"cell": {"a": 8.557, "b": 8.59, "c": 9.138, "alpha": 62.22, "beta": 89.88, "gamma": 60.33}, "sites": [["Sr", "1a", 0, 0, 0], ["Sr", "1f", 0.5, 0, 0.5], ["Mo", "2i", 0.1462, 0.7071, 0.4432], ["Mo", "2i", 0.3534, 0.2961, 0.0561], ["P", "2i", 0.039, 0.5019, 0.252], ["P", "2i", 0.2465, 0.7912, 0.7527], ["P", "2i", 0.459, 0.7875, 0.251], ["O", "2i", 0.0057, 0.3826, 0.4239], ["O", "2i", 0.1025, 0.0036, 0.7353], ["O", "2i", 0.1035, 0.6327, 0.2715], ["O", "2i", 0.1348, 0.3392, 0.9039], ["O", "2i", 0.1861, 0.807, 0.5848], ["O", "2i", 0.2019, 0.326, 0.2376], ["O", "2i", 0.2452, 0.6211, 0.9129], ["O", "2i", 0.2619, 0.8339, 0.2732], ["O", "2i", 0.389, 0.4143, 0.584], ["O", "2i", 0.4383, 0.7635, 0.7595], ["O", "2i", 0.4628, 0.7779, 0.0891], ["O", "2i", 0.4683, 0.9681, 0.2361]], "relaxed_in": "r²SCAN+U (U = 2.7 eV on Mo)", "starting_structure": "a calculated one from the Materials Cloud three-dimensional crystals database, as copied in the data set Massive Atomic Diversity"}, "ground_state": {"method": "r²SCAN+U", "program": "dft", "energy_above_hull_meV_per_atom": 0, "magnetic_order": "ferrimagnetic"}, "notes_on_the_results": {"notes": ["By Löwdin's projections, O3's p orbital along the axis of Vzz holds 1.54 electrons, and the two across it 1.78 each on average; O5's p orbital along the axis of Vzz holds 1.53 electrons, and the two across it 1.77 each on average; O9's p orbital along the axis of Vzz holds 1.53 electrons, and the two across it 1.79 each on average. These counts move charge from anions to cations, so they compare only between sites with like neighbours, and to about 0.03 electron. In our tests such counts followed large changes of a gradient, but not always those of about 10%.", "Where the asymmetry is near 1, Vzz's sign and axis say little.", "The remaining notes are on the crystal's structure and ground state.", "The crystal's relaxation began in space group R-3c with 36 atoms in the primitive cell, and didn't keep that symmetry.", "Against the structure on which the magnetic orders were first compared, the lowest one's relaxation strains the crystal by up to 1.7% and shifts atoms by up to 0.31 Å.", "The electrons with a U may settle in several states, and this is the lowest that a search found in this cell."]}, "run_times": {"this_property": ["r²SCAN+U single point with electric field gradients (72 atoms, 108 k-points, spin-polarised): 4.8 min on 32 vCPUs (AMD EPYC).", "r²SCAN+U single point (72 atoms, 108 k-points, spin-polarised): 7.9 min on 32 vCPUs (AMD EPYC).", "Together these used 6.7 vCPU-hours."]}}